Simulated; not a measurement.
{"formula": "Ba2PaBr8", "space_group": "C2/m", "property": "effective masses", "method": {"name": "r²SCAN+rVV10 without spin–orbit coupling or phonons, as the bare bands' conductivity masses, averaged over each edge's carriers at 300 K", "program": "The DFT code and BoltzTraP2 26.3.1"}, "notes": ["A carrier's mass is the harmonic mean over directions.", "The distance to the next band is the least at one k-point, among the states within 0.1 eV of the edge.", "A density-of-states mass is that of one band with both spins which would hold as many carriers.", "The moments are held in their order, which a real crystal may have lost at 300 K. Another order, even of nearly the same energy, can halve or double a heavy mass.", "Values are capped at 50 mₑ. A heavier mass is only rough, and the interpolation's noise can make it far too light.", "In reality an actinide's 5f bands are much changed by spin–orbit coupling and by correlation, which are left out, so the figures for any edge that is made of them are only a rough guide.", "Coordinates of k are in the reciprocal axes of the conventional cell.", "The remaining notes are on the crystal's structure and ground state.", "Few compounds of Pa have been made, so a missing competing phase is likelier than usual.", "A partly filled 5f shell has several states in r²SCAN, and a calculation can end in one that is up to 0.1 eV per atom above the lowest, with another gap and another ranking of the magnetic orders.", "r²SCAN puts the filled 5f levels of protactinium too high and the empty ones too low, so the real gap may be much wider than r²SCAN's, as it was by 1.5 to 2 eV in our tests of three dioxides.", "With spin–orbit coupling a gap in r²SCAN+rVV10 is usually too narrow, so it needn't be nearer the real one than the gap without.", "r²SCAN+rVV10 can choose the wrong magnetic order, or give one to a crystal that really has none."], "caution": "Some of these results are doubtful; see the notes after them.", "values": {"electron_mass_mₑ": 5.8, "electron_masses_by_direction_mₑ": {"along c": 2.1, "along b": 19, "normal to the bc plane": "over 50"}, "electron_density_of_states_mass_mₑ": 5.2, "effective_density_of_conduction_states_at_300_K_per_cm3": 3e+20, "conduction_bottom_at": "zone-boundary point k = (1, 0, −0.5)", "distance_to_the_next_conduction_band_of_its_spin_eV": 0.1, "distance_to_the_conduction_bottom_of_the_other_spin_eV": 0.56, "hole_mass_mₑ": "over 50", "hole_masses_by_direction_mₑ": {"along b": "over 50", "at 15° from c": "over 50", "at 15° from the normal to the bc plane": "over 50"}, "hole_density_of_states_mass_mₑ": 17, "effective_density_of_valence_states_at_300_K_per_cm3": 1.8e+21, "valence_top_at": "zone-boundary point k = (0.5, 0.5, −0.5)", "distance_to_the_next_valence_band_of_its_spin_eV": 1.92, "distance_to_the_valence_top_of_the_other_spin_eV": 1.95}, "structure": {"cell": {"a": 16.085, "b": 6.886, "c": 7.965, "beta": 94.83}, "sites": [["Ba", "4i", 0.1415, 0, 0.5569], ["Pa", "2a", 0, 0, 0], ["Br", "4i", 0.1719, 0, 0.968], ["Br", "4i", 0.3144, 0, 0.414], ["Br", "8j", 0.0193, 0.2576, 0.272]], "relaxed_in": "r²SCAN+rVV10", "starting_structure": "a calculated one from the Alexandria database"}, "ground_state": {"method": "r²SCAN+rVV10", "program": "dft", "energy_above_hull_meV_per_atom": 107, "magnetic_order": "ferromagnetic", "kind_of_order_is_decided_in_this_method": false}, "notes_on_the_results": {"notes": ["Electrons, whose edge lies at the zone-boundary point k = (1, 0, −0.5): 2.14 mₑ along c, 18.8 along b and 1800 normal to the bc plane, with a harmonic mean of 5.76. Their density-of-states mass, that of one band with both spins which would hold as many carriers as all their valleys do, is 5.23 mₑ. At the edge's own wavevector, the next band of its spin lies 0.24 eV higher. Among the states within 0.1 eV of the edge, that vertical distance falls to about 0.10 eV. The other spin's edge lies about 0.56 eV higher.", "The valence band comes within 0.02 eV of its top at the zone-boundary point k = (1, 0, −0.5) too.", "Holes, whose edge lies at the zone-boundary point k = (0.5, 0.5, −0.5): 340 mₑ along b, 2300 at 15° from c and 6600 at 15° from the normal to the bc plane, with a harmonic mean of 860. Their band comes within 0.02 eV of that edge at the zone-boundary point k = (1, 0, −0.5), where the gap counts as direct. Their density-of-states mass, that of one band with both spins which would hold as many carriers as all their valleys do, is 17.4 mₑ. At the edge's own wavevector, the next band of its spin lies 2.10 eV lower. Among the states within 0.1 eV of the edge, that vertical distance falls to about 1.92 eV. The other spin's edge lies about 1.95 eV lower.", "The gap of these bands, 1.11 eV, is well under HSE06's, 3.19, so their edges may be other states than the real ones, or have other shapes.", "The remaining notes are on the crystal's structure and ground state.", "The ground state's moments on protactinium are the spins alone, without the orbital moments that spin–orbit coupling brings. The real moments on protactinium, and their order, may be quite different, or they may vanish.", "The magnetic order is undecided, since the lowest states are too close to rank with confidence.", "The gap depends on the order: in r²SCAN+rVV10 and on the same k-points, another state, with opposed spins and no net moment, has a gap that is 0.09 eV wider."], "on_the_method": {"known_error": "We have no test on magnets or on bands as narrow as its electrons' and holes', whose masses depend strongly on the functional, and whose real carriers often hop as small polarons."}}, "run_times": {"this_property": ["r²SCAN+rVV10 single point with band energies, 5 runs (11 atoms, 120 k-points, spin-polarised): from 42 s (bands at 1 k-point) to 97 s (bands at 265 k-points) on 16 vCPUs (Intel Xeon), summing to 5.6 min.", "BoltzTraP2, band interpolation and Boltzmann transport (11 atoms, 4 bands, 262 irreducible k-points): 3 s on 4 vCPUs (AMD EPYC).", "Together these used 90 vCPU-minutes."]}}